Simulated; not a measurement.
{"formula": "Gd2Mg3Ni2", "space_group": "Cmmm", "property": "electric field gradients and quadrupole couplings", "method": {"name": "r²SCAN", "program": "our DFT code", "known_error": "In our tests on 74 crystals, none a known magnet or with a U, 83 quadrupole couplings lay typically 10% from the measured ones, but small ones can be far off, and in four salts with nearly degenerate d orbitals Fe's Mössbauer splittings were mostly 1.6 to 3 times too large."}, "notes": ["The gradients are for atoms at rest. Vzz is the tensor's principal value of largest size. A coupling is the size of eQVzz/h, for the isotope's tabulated quadrupole moment Q (Stone, IAEA, INDC(NDS)-0833, 2021). A site's number counts its element's sites in the structure's order.", "Spin–orbit coupling is left out, which can move the gradients at and beside Gd. In our tests it moved some heavy elements' by next to nothing, and Bi's in Bi₂Se₃ by over half.", "The gradient at Ni is less sure than the known error says. In our repeats of gradients over 0.3 × 10²¹ V/m² that passed our other checks, our DFT code's and VASP's sizes differed by over a quarter at 17 of 48 sites of Ni and 12 of 44 of Ir, against 4% of all others.", "The gradient at Gd is less sure than the known error says: in our tests on three metals, Gd's was 0.4 to 1.6 times the measured one.", "The gradients are those of the magnetic state, whose order, uneven filling of the orbitals or slight distortion can give a site a gradient or an asymmetry that the structure's symmetry forbids. Where it makes a site's atoms differ, the largest is given. An NQR line leaves out the hyperfine field of that order, which would split it.", "The remaining notes are on the crystal's structure and ground state.", "r²SCAN can choose the wrong magnetic order in a metal."], "caution": "Some of these results are doubtful; see the notes after them.", "structure": {"cell": {"a": 3.888, "b": 21.239, "c": 3.689}, "sites": [["Gd", "4i", 0, 0.1768, 0], ["Mg", "2a", 0, 0, 0], ["Mg", "4j", 0, 0.4202, 0.5], ["Ni", "4j", 0, 0.2867, 0.5]], "relaxed_in": "r²SCAN", "starting_structure": "a calculated one from the Open Quantum Materials Database"}, "values": {"sites": {"Gd": {"Vzz_1e21_V_per_m2": 3.46, "asymmetry": 0.55, "isotope": "155Gd", "quadrupole_coupling_size_MHz": 106, "highest_NQR_line_MHz": 55.7}, "Mg1": {"Vzz_1e21_V_per_m2": -0.87, "asymmetry": 0.14, "Vzz_axis": "along b", "isotope": "25Mg", "quadrupole_coupling_size_MHz": 4.2, "highest_NQR_line_MHz": 1.26}, "Mg2": {"Vzz_1e21_V_per_m2": -0.98, "asymmetry": 0.22, "Vzz_axis": "along b (towards a neighbouring Ni)", "isotope": "25Mg", "quadrupole_coupling_size_MHz": 4.71, "highest_NQR_line_MHz": 1.4}, "Ni": {"Vzz_1e21_V_per_m2": 5.6, "asymmetry": 0.78, "isotope": "61Ni", "quadrupole_coupling_size_MHz": 21.9, "highest_NQR_line_MHz": 12.0}}}, "ground_state": {"method": "r²SCAN", "program": "our DFT code", "energy_above_hull_meV_per_atom": 5, "magnetic_order": "antiferromagnetic"}, "notes_on_the_results": {"notes": ["At Gd and Ni, a coarser mesh of k-points may change the gradient by up to a quarter, or by 0.04 × 10²¹ V/m² where it is small."]}, "run_times": {"this_property": ["Our DFT code, r²SCAN single point with electric field gradients, 2 runs (14 atoms, spin-polarised): 34 s (320 k-points) and 68 s (756 k-points) on 16 vCPUs (AMD EPYC)."]}}